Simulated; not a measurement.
{"formula": "Cs3Pb2MgF9", "space_group": "P-3m1", "property": "spin–orbit splittings at the band edges", "method": {"name": "r²SCAN with spin–orbit coupling", "program": "dft", "known_error": "In our tests on 11 semiconductors with no atom heavier than tellurium, r²SCAN's split-off energies were typically 5% under the measured ones (in Carrier and Wei, arXiv:cond-mat/0403409), while its gaps are usually too narrow, and its spin splittings have had only one test against measurement (Sakano et al., arXiv:1205.3005)."}, "notes": ["The bands, and so the gap, were made self-consistent with spin–orbit coupling, with no atom moved.", "The crystal has an inversion, which with time reversal keeps every level twofold, so no band's spins are split.", "The remaining notes are on the crystal's structure and ground state.", "Without spin–orbit coupling, the gap in r²SCAN of a halide of Tl or Pb is typically about 10% too narrow.", "With spin–orbit coupling a gap in r²SCAN is usually too narrow, so it needn't be nearer the real one than the gap without."], "values": {"r²SCAN_gap_without_the_coupling_eV": 4.72, "r²SCAN_gap_with_the_coupling_eV": 3.74, "valence_top_at": "Γ", "conduction_bottom_at": "A", "valence_spin_splitting_meV": 0, "valence_spin_splitting_coefficient_α_eV_Å": 0, "conduction_spin_splitting_meV": 0, "conduction_spin_splitting_coefficient_α_eV_Å": 0}, "structure": {"cell": {"a": 6.476, "c": 7.934}, "sites": [["Cs", "1a", 0, 0, 0], ["Cs", "2d", "1/3", "2/3", 0.3345], ["Pb", "2d", "1/3", "2/3", 0.8095], ["Mg", "1b", 0, 0, 0.5], ["F", "3e", 0.5, 0, 0], ["F", "6i", 0.1467, 0.8533, 0.6467]], "relaxed_in": "r²SCAN", "starting_structure": "a calculated one from the Alexandria database"}, "ground_state": {"method": "r²SCAN", "program": "dft", "energy_above_hull_meV_per_atom": 3, "magnetic_order": "none"}, "notes_on_the_results": {"notes": ["Without the coupling, the conduction edge at A has three levels within 160 meV. With it, the second pair of levels there lies 1.37 eV higher than the first, and the third 1.48 eV higher. The closest fit to one threefold level has a split-off energy of 1.42 eV. That doesn't count as a value, since without the coupling another level lies 1.57 eV higher, and the coupling here may be strong enough to mingle the two.", "Without the coupling, the valence edge isn't a threefold level that lies clear of the other bands, so it gets no split-off energy."]}, "run_times": {"this_property": ["r²SCAN+SOC single point with band energies (15 atoms, 36 k-points, with a search for the band edges over many further k-points): 10 s on 16 vCPUs (AMD EPYC)."]}}